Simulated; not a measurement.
{"material": "Pm-3m LaZn(100) on P-62m TaN(10-11)", "family": "joints between two conductors", "design": {"substrate": "TaN", "film": "LaZn", "fit": 1}, "method": "One abrupt interface between two stoichiometric slabs in vacuum, at 0 K, with the film strained to the substrate. Indices are on the axes of each space group's standard setting. Each crystal was relaxed beforehand in r²SCAN+rVV10 in VASP. The learned potential PET-MAD ranked its faces and endings, and with D3 chose the arrangement, and but for magnetic metals and some other magnets set the film's thinning and inner displacements and each slab's far face, which DFT holds as they are. r²SCAN+rVV10 in our DFT code (PAW, 480 eV, dipole correction) relaxed up to 6 Å on each side of the interface, and the same atoms of each slab alone, for up to three pairs of endings. The values are those of the pair with the highest work of separation less the cost of its two cuts, which is the potential's less what the bare slabs gain in DFT.", "check_against_measurements": {"summary": "The works were compared with published values for 30 pairs. The 6 pairs of solid elements, whose values rest on estimated surface energies, were 0.27 J/m² off (root mean square), but the 24 of a metal on a carbide, nitride or boride, mostly measured as liquid drops and then raised by 28% (the median by which the solid metals' calculated surface energies exceed their liquids' measured surface tensions), were 1.3 J/m² too high on average, and their differences hardly beat predicting none (1.15 against 1.26 J/m²). The work functions of 41 faces, nearly all of elements, were 0.31 eV off, and 0.11 eV too low on average. Works between other compounds, and the distance, are unchecked. About a fifth of the library was added after this comparison: most of its magnets, ordered alloys and semimetals, every crystal of over 24 atoms, and those with Pr, Nd or a noble gas.", "properties": {"work of separation": {"bar": "missed, with an error in a change of 1.18 J/m², against a bar of 0.45 and 1.44 for predicting no change", "least_change_taken_as_resolved": "1.45 J/m²"}, "contact potential": {"bar": "missed, with an error in a change of 0.41 eV, against a bar of 0.30 and 0.82 for predicting no change", "least_change_taken_as_resolved": "0.45 eV"}}}, "warnings": ["Nothing tests how far the two crystals would react in time, or whether this interface could be grown. Other faces, endings or oxygen contents can give very different values."], "caution": "Some of these results are doubtful; see the notes after them.", "substrate": {"formula": "TaN", "space_group": "P-62m", "lattice_lengths_A": [5.193, 5.193, 2.905], "face": "(10-11)", "cells_in_the_ending": 1, "outer_planes_before_relaxing": "N, Ta at 0.6 Å, TaN at 1.0 Å, Ta at 1.4 Å", "on_the_relaxed_bare_face": "each element's outermost atom lies at a depth of 0.0 Å for N and 0.6 Å for Ta", "bare_work_function_eV": 4.09}, "film": {"formula": "LaZn", "space_group": "Pm-3m", "lattice_lengths_A": [3.736, 3.736, 3.736], "face": "(100)", "cells_in_the_ending": 1, "outer_planes_before_relaxing": "Zn, La at 1.9 Å", "on_the_relaxed_bare_face": "each element's outermost atom lies at a depth of 0.0 Å for Zn and 1.8 Å for La", "note": "The lattice lengths are the unstrained crystal's, and the bare levels the strained film's.", "bare_work_function_eV": 4.23}, "fit": "4 cells of LaZn(100) on 2 of TaN(10-11), with [011] along [1-210], in 55.6 Å² and 92 atoms; the film is strained by +1.3% and −1.7% in the plane and +0.3% along its normal", "values": {"work_of_separation_J_per_m2": 2.75, "shortest_distance_across_A": 2.56, "contact_potential_eV": 0.14}, "standard_errors": {"work_of_separation_J_per_m2": 0.08, "contact_potential_eV": 0.64, "shortest_distance_across_A": 0.05}, "definitions": {"work_of_separation_J_per_m2": "The energy to part the interface into two relaxed slabs, with the film still strained.", "shortest_distance_across_A": "The shortest distance between an atom of the substrate and one of the film.", "contact_potential_eV": "The film's work function less the substrate's, on the bare faces that join.", "standard_errors": "Rough allowances for tied endings, a field in a slab, charge in r²SCAN's bands or a semimetal's gap on the k-mesh. They aren't statistical, and leave out the method's own error."}, "search": ["the learned potential PET-MAD, with D3's dispersion, relaxed 32 placings of 2 pairs of endings, and has a work of separation of 2.67 J/m² for this one", "TaN ends, before relaxing and in one cell of its face, in N, Ta at 0.6 Å, TaN at 1.0 Å, Ta at 1.4 Å", "LaZn ends, before relaxing and in one cell of its face, in Zn, La at 1.9 Å"], "other_endings": ["in the same DFT with LaZn ending in La, Zn at 1.9 Å, which ranks 0.16 J/m² behind: contact potential −1.14 eV and work of separation 2.60 J/m², with a bare work function of 2.95 eV for LaZn and La–N nearest across (its joined cell's furthest atom, of La, moved 0.51 Å)", "another pair of endings ties with the first, in this ranking or in the potential's alone, so its values could have come first"], "bonding": "shortest distance across 2.56 Å (La–N, the film's atom first); contacts within 1.17 times their covalent radii and 0.7 Å of both atoms' shortest: La–N 7.2 per nm² at 2.56–2.66 Å, Zn–Ta 21.6 per nm² at 2.62–3.37 Å, La–Ta 3.6 per nm² at 3.17–3.32 Å", "structure": {"cell_A": [[5.193, 0.0, 0.0], [0.0, 10.707, 0.0], [0.0, 0.0, 38.4]], "symbols": "N Ta Ta N Ta N N Ta Ta N Ta N N Ta Ta N Ta N N Ta Ta N Ta N N Ta Ta N Ta N N Ta Ta N Ta N N Ta Ta N Ta N N Ta Ta N Ta N N Ta Ta N Ta N N Ta Ta N Ta N La Zn La Zn La Zn La Zn La Zn La Zn La Zn La Zn La Zn La Zn La Zn La Zn La Zn La Zn La Zn La Zn", "substrate_atoms": 60, "positions_from_the_learned_potential_A": [[0.97, 4.71, 6.63], [0.04, 3.07, 7.23], [2.59, 0.84, 7.51], [0.6, 1.02, 7.41], [2.62, 4.36, 7.88], [3.59, 2.4, 8.43], [1.01, 3.25, 9.0], [5.19, 1.42, 9.53], [5.18, 4.75, 9.92], [3.16, 4.73, 9.93], [2.6, 2.68, 10.33], [3.61, 0.85, 10.89], [1.01, 1.68, 11.42], [2.6, 5.2, 11.97], [5.19, 3.15, 12.38], [3.15, 3.15, 12.38], [2.59, 1.1, 12.78], [1.01, 4.64, 13.32], [1.01, 0.1, 13.87], [2.59, 3.63, 14.4], [5.19, 1.58, 14.81], [3.16, 1.57, 14.8], [5.18, 4.89, 15.21], [1.03, 3.06, 15.72], [3.57, 3.91, 16.28], [2.58, 1.98, 16.83], [5.19, 0.11, 17.28], [0.54, 5.32, 17.22], [5.18, 3.22, 17.52], [1.02, 1.59, 18.26], [3.57, 10.07, 6.63], [2.64, 8.43, 7.23], [5.19, 6.19, 7.51], [3.2, 6.37, 7.41], [0.02, 9.72, 7.88], [0.99, 7.75, 8.43], [3.61, 8.6, 9.0], [2.59, 6.77, 9.53], [2.59, 10.11, 9.92], [0.56, 10.08, 9.93], [0.0, 8.03, 10.33], [1.01, 6.21, 10.89], [3.61, 7.04, 11.42], [5.19, 10.55, 11.97], [2.6, 8.51, 12.38], [0.56, 8.51, 12.38], [5.19, 6.47, 12.79], [3.61, 9.97, 13.33], [3.59, 5.47, 13.87], [0.0, 8.97, 14.44], [2.58, 6.94, 14.85], [0.56, 6.93, 14.86], [2.6, 10.23, 15.23], [3.62, 8.41, 15.77], [0.98, 9.26, 16.33], [5.14, 7.35, 16.96], [2.56, 5.38, 17.36], [3.16, 0.0, 17.27], [2.58, 8.65, 17.6], [3.48, 6.91, 18.29], [2.41, 10.07, 31.77], [5.0, 10.07, 30.1], [2.41, 10.07, 28.17], [5.0, 10.08, 26.36], [2.41, 10.08, 24.49], [5.05, 10.03, 22.34], [2.63, 0.21, 19.85], [0.2, 9.4, 19.42], [2.41, 4.71, 31.77], [5.0, 4.72, 30.1], [2.41, 4.72, 28.17], [5.0, 4.72, 26.36], [2.41, 4.72, 24.49], [4.97, 4.64, 22.84], [2.35, 4.92, 21.53], [0.24, 4.96, 19.42], [5.0, 2.03, 31.77], [2.41, 2.04, 30.1], [5.0, 2.04, 28.17], [2.41, 2.05, 26.36], [5.0, 2.05, 24.49], [2.5, 1.99, 22.63], [0.04, 2.03, 20.59], [2.86, 3.33, 19.18], [5.0, 7.39, 31.77], [2.41, 7.39, 30.1], [5.0, 7.4, 28.17], [2.41, 7.4, 26.36], [5.0, 7.4, 24.49], [1.68, 8.1, 22.18], [4.16, 7.29, 20.8], [1.51, 7.19, 19.51]], "relaxed_positions_A": [[0.97, 4.71, 6.63], [0.04, 3.07, 7.23], [2.59, 0.84, 7.51], [0.6, 1.02, 7.41], [2.62, 4.36, 7.88], [3.59, 2.4, 8.43], [1.01, 3.25, 9.0], [5.19, 1.42, 9.53], [5.18, 4.75, 9.92], [3.16, 4.73, 9.93], [2.6, 2.68, 10.33], [3.61, 0.85, 10.89], [1.01, 1.68, 11.42], [2.6, 5.2, 11.97], [5.19, 3.15, 12.38], [3.15, 3.15, 12.38], [2.59, 1.11, 12.79], [1.02, 4.63, 13.32], [1.02, 0.09, 13.86], [2.61, 3.62, 14.42], [5.2, 1.59, 14.81], [3.17, 1.57, 14.81], [5.2, 4.88, 15.22], [1.04, 3.06, 15.75], [3.61, 3.9, 16.29], [2.6, 2.01, 16.85], [5.21, 0.07, 17.28], [0.57, 5.34, 17.19], [5.22, 3.3, 17.61], [1.05, 1.58, 18.22], [3.57, 10.07, 6.63], [2.64, 8.43, 7.23], [5.19, 6.19, 7.51], [3.2, 6.37, 7.41], [0.02, 9.72, 7.88], [0.99, 7.75, 8.43], [3.61, 8.6, 9.0], [2.59, 6.77, 9.53], [2.59, 10.11, 9.92], [0.56, 10.08, 9.93], [0.0, 8.03, 10.33], [1.01, 6.21, 10.89], [3.61, 7.04, 11.42], [5.19, 10.55, 11.97], [2.6, 8.51, 12.38], [0.56, 8.51, 12.38], [5.19, 6.46, 12.78], [3.61, 9.99, 13.33], [3.61, 5.45, 13.86], [-0.0, 8.98, 14.43], [2.6, 6.94, 14.81], [0.56, 6.93, 14.81], [2.6, 10.24, 15.24], [3.62, 8.42, 15.76], [0.99, 9.25, 16.29], [5.18, 7.35, 16.86], [2.59, 5.4, 17.32], [3.17, -0.01, 17.25], [2.55, 8.59, 17.61], [3.61, 6.93, 18.15], [2.2, 9.86, 31.9], [4.79, 9.87, 30.23], [2.19, 9.87, 28.29], [4.79, 9.87, 26.49], [2.2, 9.87, 24.61], [4.48, 10.09, 22.52], [2.72, 0.21, 19.76], [0.35, 9.3, 19.42], [2.2, 4.51, 31.9], [4.79, 4.52, 30.23], [2.19, 4.52, 28.29], [4.79, 4.52, 26.49], [2.2, 4.52, 24.61], [4.6, 4.26, 22.77], [1.94, 5.04, 21.63], [-0.43, 4.8, 19.83], [4.79, 1.83, 31.9], [2.2, 1.84, 30.23], [4.79, 1.84, 28.29], [2.2, 1.84, 26.49], [4.79, 1.84, 24.61], [2.54, 2.03, 22.6], [0.03, 1.9, 20.62], [2.73, 3.39, 19.25], [4.79, 7.19, 31.9], [2.2, 7.19, 30.23], [4.79, 7.19, 28.29], [2.2, 7.2, 26.49], [4.79, 7.2, 24.61], [1.15, 8.57, 21.89], [3.67, 7.42, 20.75], [1.08, 6.9, 19.4]], "largest_force_eV_per_A": 0.041}, "notes_on_the_results": {"warnings": ["The joined cell has rearranged, moving an atom of Zn in LaZn by 1.9 Å, and another search could end elsewhere.", "In the joined cell, through much of the slab of LaZn, some distances between neighbours have changed by about 0.7 Å beyond any strain, so it may no longer have the structure that is named."]}, "run_times": ["structure search with the learned potential PET-MAD and D3 (92 atoms): 274 s on 16 vCPUs (AMD EPYC).", "r²SCAN+rVV10 relaxation of a slab in our DFT code, 2 runs (60 to 92 atoms): 68 to 617 s each on 16 vCPUs (Intel Xeon).", "r²SCAN+rVV10 single point of a slab in our DFT code, 2 runs (60 to 92 atoms): 55 to 378 s each on 16 vCPUs (Intel Xeon).", "r²SCAN+rVV10 relaxation of a slab in our DFT code, 3 runs (32 to 92 atoms): 149 to 1,225 s each on 16 vCPUs (Intel Xeon).", "r²SCAN+rVV10 single point of a slab in our DFT code, 3 runs (32 to 92 atoms): 186 to 951 s each on 16 vCPUs (Intel Xeon)."]}